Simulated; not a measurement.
{"material": "amorphous Zr₀.₆Tm₀.₄O₁.₈ on 4H-SiC", "family": "amorphous insulators on GaN and silicon carbide", "design": {"channel": "4H-SiC", "host": "Zr", "guest": "Tm", "share": 0.4, "nitrogen": 0}, "what": "one periodic stack of amorphous Zr₀.₆Tm₀.₄O₁.₈ and 4H-SiC(0001), with two interfaces", "formula": "Tm14Zr21C120H24O75Si120", "method": "Quenched from the melt with the learned potential PET-MAD, and partly relaxed in r²SCAN (our DFT code) with the channel's inner planes held. The barriers use this stack's line-up, HSE06 edges for the channel, and dielectric-dependent PBE0 edges for the vibrating glass. The channel is two mirrored halves, whose backs are capped with hydrogen and face each other across a gap.", "check_against_measurements": {"summary": "Barriers for holes were compared with 18 photoemission values from three groups, mostly of simple oxides on GaN. A change of insulator within one group's values was 0.63 eV off, against 1.03 eV for predicting no change, but among the metal oxides alone it was hardly better than predicting no change. Barriers for electrons failed the same check (1.6 eV off, no better than no change), and oxynitrides, the interface's own dipole and the other properties are unchecked.", "properties": {"barrier for holes": {"bar": "missed, with an error in a change of 0.63 eV, where 0.5 was allowed and predicting no change gives 1.03", "least_change_taken_as_resolved": "0.65 eV"}}, "failed": {"barrier for electrons": "an error in a change of 1.63 eV, against a bar of 0.50 and 1.60 for predicting no change"}}, "known_limit": "Against 12 measured cases on GaN and SiC, ten of this method's conduction edges were within about 0.8 eV, as often high as low. MgO's was about 3 eV too low, and that of an oxide of Al and Ti 1.5 eV too high. So a change in the barrier for electrons between insulators was no better than predicting none. Where our DFT code holds a lanthanide's 4f shell in the core, it uses pslibrary's PAW files with an added f projector. That projector was set by agreement with VASP, so a repeat in VASP isn't wholly independent.", "caveats": ["The learned potential treated Tm as Lu. DFT has Tm with its 4f shell in the core, so the edges leave out any 4f levels.", "By our own rule, a cell is partly crystallised if its cations' strongest Bragg peak is over half a perfect crystal's. Glassy ones have 0.15 to 0.4 of it, and some lie between.", "The hybrid's gaps of these glasses can miss those of real films by about 2 eV either way. Silica's is 9.9 eV against a measured 8.9 (Afanas'ev and Stesmans, 2000), and MgO's barriers on GaN are 2.3 eV for holes and 0.1 for electrons, against a measured 1.2 and 2.8 (Supardan and colleagues, 2019)."], "quench_ps": 13.8, "partly_crystallised": false, "strongest_bragg_peak_of_the_cations": 0.494, "barriers_ev": {"electrons": 0.274, "holes": 2.525}, "r2scan_gap_at_one_k_point_ev": 2.498, "largest_force_left_ev_angstrom": 0.033, "structure_from_learned_potential": {"lattice_angstrom": [[9.228, 5.328, 0.0], [-9.228, 5.328, 0.0], [0.0, 0.0, 44.236]], "sites_fractional": [["Si", 0.9994, 0.5011, 0.6191], ["Si", 0.1627, 0.8317, 0.6199], ["Si", 0.0002, 0.0041, 0.6203], ["Si", 0.1668, 0.3346, 0.6204], ["Si", 0.3324, 0.6685, 0.6195], ["Si", 0.3281, 0.1648, 0.6218], ["Si", 0.4947, 0.4973, 0.618], ["Si", 0.6667, 0.8364, 0.6205], ["Si", 0.5028, 0.0065, 0.621], ["Si", 0.6635, 0.3363, 0.6179], ["Si", 0.8298, 0.6696, 0.6197], ["Si", 0.834, 0.169, 0.6189], ["C", 0.1658, 0.6678, 0.6053], ["C", 0.3319, 0.0001, 0.6069], ["C", 0.1664, 0.1689, 0.6059], ["C", 0.3302, 0.5011, 0.6049], ["C", 0.5001, 0.8373, 0.6067], ["C", 0.4944, 0.3302, 0.605], ["C", 0.6636, 0.6674, 0.6058], ["C", 0.8329, 0.0013, 0.6056], ["C", 0.667, 0.1697, 0.605], ["C", 0.8325, 0.5034, 0.6053], ["C", 0.9978, 0.8352, 0.6059], ["C", 0.0013, 0.3352, 0.6057], ["Si", 0.1666, 0.667, 0.5626], ["Si", 0.3331, 0.0002, 0.5634], ["Si", 0.1669, 0.1672, 0.563], ["Si", 0.3322, 0.4998, 0.5625], ["Si", 0.5001, 0.8343, 0.5632], ["Si", 0.4983, 0.332, 0.5625], ["Si", 0.6664, 0.6671, 0.5627], ["Si", 0.8333, 0.0, 0.5628], ["Si", 0.6664, 0.1668, 0.5625], ["Si", 0.8333, 0.5009, 0.5625], ["Si", 0.9996, 0.8337, 0.5629], ["Si", 0.0006, 0.3337, 0.5627], ["C", 0.1667, 0.5, 0.5485], ["C", 0.3333, 0.8333, 0.5485], ["C", 0.1667, 1.0, 0.5485], ["C", 0.3333, 0.3333, 0.5485], ["C", 0.5, 0.6667, 0.5485], ["C", 0.5, 0.1667, 0.5485], ["C", 0.6667, 0.5, 0.5485], ["C", 0.8333, 0.8333, 0.5485], ["C", 0.6667, 1.0, 0.5485], ["C", 0.8333, 0.3333, 0.5485], ["C", 0.0, 0.6667, 0.5485], ["C", 0.0, 0.1667, 0.5485], ["Si", 0.1667, 0.5, 0.5057], ["Si", 0.3333, 0.8333, 0.5057], ["Si", 0.1667, 1.0, 0.5057], ["Si", 0.3333, 0.3333, 0.5057], ["Si", 0.5, 0.6667, 0.5057], ["Si", 0.5, 0.1667, 0.5057], ["Si", 0.6667, 0.5, 0.5057], ["Si", 0.8333, 0.8333, 0.5057], ["Si", 0.6667, 1.0, 0.5057], ["Si", 0.8333, 0.3333, 0.5057], ["Si", 0.0, 0.6667, 0.5057], ["Si", 0.0, 0.1667, 0.5057], ["C", 0.1667, 0.6667, 0.4914], ["C", 0.3333, 0.0, 0.4914], ["C", 0.1667, 0.1667, 0.4914], ["C", 0.3333, 0.5, 0.4914], ["C", 0.5, 0.8333, 0.4914], ["C", 0.5, 0.3333, 0.4914], ["C", 0.6667, 0.6667, 0.4914], ["C", 0.8333, 0.0, 0.4914], ["C", 0.6667, 0.1667, 0.4914], ["C", 0.8333, 0.5, 0.4914], ["C", 0.0, 0.8333, 0.4914], ["C", 0.0, 0.3333, 0.4914], ["Si", 0.1667, 0.6667, 0.4487], ["Si", 0.3333, 0.0, 0.4487], ["Si", 0.1667, 0.1667, 0.4487], ["Si", 0.3333, 0.5, 0.4487], ["Si", 0.5, 0.8333, 0.4487], ["Si", 0.5, 0.3333, 0.4487], ["Si", 0.6667, 0.6667, 0.4487], ["Si", 0.8333, 0.0, 0.4487], ["Si", 0.6667, 0.1667, 0.4487], ["Si", 0.8333, 0.5, 0.4487], ["Si", 0.0, 0.8333, 0.4487], ["Si", 0.0, 0.3333, 0.4487], ["C", 1.0, 0.5, 0.4346], ["C", 0.1667, 0.8333, 0.4346], ["C", 0.0, 0.0, 0.4346], ["C", 0.1667, 0.3333, 0.4346], ["C", 0.3333, 0.6667, 0.4346], ["C", 0.3333, 0.1667, 0.4346], ["C", 0.5, 0.5, 0.4346], ["C", 0.6667, 0.8333, 0.4346], ["C", 0.5, 1.0, 0.4346], ["C", 0.6667, 0.3333, 0.4346], ["C", 0.8333, 0.6667, 0.4346], ["C", 0.8333, 0.1667, 0.4346], ["Si", 1.0, 0.5, 0.3918], ["Si", 0.1667, 0.8333, 0.3918], ["Si", 0.0, 0.0, 0.3918], ["Si", 0.1667, 0.3333, 0.3918], ["Si", 0.3333, 0.6667, 0.3918], ["Si", 0.3333, 0.1667, 0.3918], ["Si", 0.5, 0.5, 0.3918], ["Si", 0.6667, 0.8333, 0.3918], ["Si", 0.5, 1.0, 0.3918], ["Si", 0.6667, 0.3333, 0.3918], ["Si", 0.8333, 0.6667, 0.3918], ["Si", 0.8333, 0.1667, 0.3918], ["C", 0.1667, 0.6667, 0.3776], ["C", 0.3333, 0.0, 0.3776], ["C", 0.1667, 0.1667, 0.3776], ["C", 0.3333, 0.5, 0.3776], ["C", 0.5, 0.8333, 0.3776], ["C", 0.5, 0.3333, 0.3776], ["C", 0.6667, 0.6667, 0.3776], ["C", 0.8333, 0.0, 0.3776], ["C", 0.6667, 0.1667, 0.3776], ["C", 0.8333, 0.5, 0.3776], ["C", 0.0, 0.8333, 0.3776], ["C", 0.0, 0.3333, 0.3776], ["H", 0.1667, 0.6667, 0.3534], ["H", 0.3333, 0.0, 0.3534], ["H", 0.1667, 0.1667, 0.3534], ["H", 0.3333, 0.5, 0.3534], ["H", 0.5, 0.8333, 0.3534], ["H", 0.5, 0.3333, 0.3534], ["H", 0.6667, 0.6667, 0.3534], ["H", 0.8333, 0.0, 0.3534], ["H", 0.6667, 0.1667, 0.3534], ["H", 0.8333, 0.5, 0.3534], ["H", 0.0, 0.8333, 0.3534], ["H", 0.0, 0.3333, 0.3534], ["Si", 0.9999, 0.4962, 0.0003], ["Si", 0.1648, 0.8284, 0.9998], ["Si", 0.0005, 0.9997, 0.9982], ["Si", 0.1687, 0.3343, 0.9989], ["Si", 0.334, 0.6689, 0.9997], ["Si", 0.3313, 0.1608, 0.9995], ["Si", 0.5015, 0.5066, 0.9991], ["Si", 0.6697, 0.8333, 0.9995], ["Si", 0.5037, 0.0013, 0.0004], ["Si", 0.6654, 0.3338, 0.9999], ["Si", 0.839, 0.665, 0.9985], ["Si", 0.833, 0.1679, 0.0004], ["C", 0.1659, 0.6646, 0.0141], ["C", 0.3331, 0.9957, 0.0136], ["C", 0.1675, 0.1657, 0.0131], ["C", 0.3344, 0.5025, 0.0139], ["C", 0.503, 0.8344, 0.0138], ["C", 0.4976, 0.3337, 0.0127], ["C", 0.672, 0.6676, 0.0134], ["C", 0.8344, 0.0007, 0.0135], ["C", 0.6659, 0.1681, 0.0146], ["C", 0.8333, 0.4981, 0.0138], ["C", 0.0015, 0.8329, 0.0135], ["C", 0.0013, 0.3321, 0.0142], ["Si", 0.1665, 0.6663, 0.0569], ["Si", 0.333, 0.9991, 0.0568], ["Si", 0.1667, 0.1664, 0.0563], ["Si", 0.3335, 0.5004, 0.0566], ["Si", 0.5008, 0.8336, 0.0568], ["Si", 0.4993, 0.3336, 0.0563], ["Si", 0.668, 0.6669, 0.0564], ["Si", 0.8336, 1.0, 0.0565], ["Si", 0.6664, 0.1669, 0.0571], ["Si", 0.8331, 0.4998, 0.0567], ["Si", 0.0001, 0.8332, 0.0565], ["Si", 0.0004, 0.3331, 0.0568], ["C", 0.1667, 0.5, 0.071], ["C", 0.3333, 0.8333, 0.071], ["C", 0.1667, 1.0, 0.071], ["C", 0.3333, 0.3333, 0.071], ["C", 0.5, 0.6667, 0.071], ["C", 0.5, 0.1667, 0.071], ["C", 0.6667, 0.5, 0.071], ["C", 0.8333, 0.8333, 0.071], ["C", 0.6667, 1.0, 0.071], ["C", 0.8333, 0.3333, 0.071], ["C", 0.0, 0.6667, 0.071], ["C", 0.0, 0.1667, 0.071], ["Si", 0.1667, 0.5, 0.1138], ["Si", 0.3333, 0.8333, 0.1138], ["Si", 0.1667, 1.0, 0.1138], ["Si", 0.3333, 0.3333, 0.1138], ["Si", 0.5, 0.6667, 0.1138], ["Si", 0.5, 0.1667, 0.1138], ["Si", 0.6667, 0.5, 0.1138], ["Si", 0.8333, 0.8333, 0.1138], ["Si", 0.6667, 1.0, 0.1138], ["Si", 0.8333, 0.3333, 0.1138], ["Si", 0.0, 0.6667, 0.1138], ["Si", 0.0, 0.1667, 0.1138], ["C", 0.1667, 0.6667, 0.1281], ["C", 0.3333, 0.0, 0.1281], ["C", 0.1667, 0.1667, 0.1281], ["C", 0.3333, 0.5, 0.1281], ["C", 0.5, 0.8333, 0.1281], ["C", 0.5, 0.3333, 0.1281], ["C", 0.6667, 0.6667, 0.1281], ["C", 0.8333, 0.0, 0.1281], ["C", 0.6667, 0.1667, 0.1281], ["C", 0.8333, 0.5, 0.1281], ["C", 0.0, 0.8333, 0.1281], ["C", 0.0, 0.3333, 0.1281], ["Si", 0.1667, 0.6667, 0.1708], ["Si", 0.3333, 0.0, 0.1708], ["Si", 0.1667, 0.1667, 0.1708], ["Si", 0.3333, 0.5, 0.1708], ["Si", 0.5, 0.8333, 0.1708], ["Si", 0.5, 0.3333, 0.1708], ["Si", 0.6667, 0.6667, 0.1708], ["Si", 0.8333, 0.0, 0.1708], ["Si", 0.6667, 0.1667, 0.1708], ["Si", 0.8333, 0.5, 0.1708], ["Si", 0.0, 0.8333, 0.1708], ["Si", 0.0, 0.3333, 0.1708], ["C", 1.0, 0.5, 0.1849], ["C", 0.1667, 0.8333, 0.1849], ["C", 0.0, 0.0, 0.1849], ["C", 0.1667, 0.3333, 0.1849], ["C", 0.3333, 0.6667, 0.1849], ["C", 0.3333, 0.1667, 0.1849], ["C", 0.5, 0.5, 0.1849], ["C", 0.6667, 0.8333, 0.1849], ["C", 0.5, 1.0, 0.1849], ["C", 0.6667, 0.3333, 0.1849], ["C", 0.8333, 0.6667, 0.1849], ["C", 0.8333, 0.1667, 0.1849], ["Si", 1.0, 0.5, 0.2277], ["Si", 0.1667, 0.8333, 0.2277], ["Si", 0.0, 0.0, 0.2277], ["Si", 0.1667, 0.3333, 0.2277], ["Si", 0.3333, 0.6667, 0.2277], ["Si", 0.3333, 0.1667, 0.2277], ["Si", 0.5, 0.5, 0.2277], ["Si", 0.6667, 0.8333, 0.2277], ["Si", 0.5, 1.0, 0.2277], ["Si", 0.6667, 0.3333, 0.2277], ["Si", 0.8333, 0.6667, 0.2277], ["Si", 0.8333, 0.1667, 0.2277], ["C", 0.1667, 0.6667, 0.2419], ["C", 0.3333, 0.0, 0.2419], ["C", 0.1667, 0.1667, 0.2419], ["C", 0.3333, 0.5, 0.2419], ["C", 0.5, 0.8333, 0.2419], ["C", 0.5, 0.3333, 0.2419], ["C", 0.6667, 0.6667, 0.2419], ["C", 0.8333, 0.0, 0.2419], ["C", 0.6667, 0.1667, 0.2419], ["C", 0.8333, 0.5, 0.2419], ["C", 0.0, 0.8333, 0.2419], ["C", 0.0, 0.3333, 0.2419], ["H", 0.1667, 0.6667, 0.2661], ["H", 0.3333, 0.0, 0.2661], ["H", 0.1667, 0.1667, 0.2661], ["H", 0.3333, 0.5, 0.2661], ["H", 0.5, 0.8333, 0.2661], ["H", 0.5, 0.3333, 0.2661], ["H", 0.6667, 0.6667, 0.2661], ["H", 0.8333, 0.0, 0.2661], ["H", 0.6667, 0.1667, 0.2661], ["H", 0.8333, 0.5, 0.2661], ["H", 0.0, 0.8333, 0.2661], ["H", 0.0, 0.3333, 0.2661], ["O", 0.5519, 0.6097, 0.7027], ["Tm", 0.0827, 0.1681, 0.8204], ["O", 0.5858, 0.3188, 0.8421], ["O", 0.6575, 0.3307, 0.9621], ["O", 0.7727, 0.9077, 0.8338], ["O", 0.6764, 0.8415, 0.6574], ["Zr", 0.6555, 0.2073, 0.8165], ["O", 0.2093, 0.0532, 0.7228], ["O", 0.4083, 0.7139, 0.8452], ["O", 0.2811, 0.2525, 0.9079], ["Tm", 0.385, 0.2582, 0.8681], ["O", 0.1506, 0.819, 0.6572], ["O", 0.4795, 0.4825, 0.6545], ["Zr", 0.8101, 0.9988, 0.8757], ["O", 0.6754, 0.8442, 0.7339], ["O", 0.2228, 0.135, 0.7905], ["O", 0.3267, 0.4263, 0.7732], ["O", 0.7509, 0.1463, 0.7209], ["O", 0.5197, 0.1935, 0.7101], ["Zr", 0.3522, 0.5373, 0.8162], ["Zr", 0.1288, 0.1554, 0.6915], ["O", 0.9449, 0.9726, 0.7136], ["Zr", 0.3438, 0.8445, 0.8648], ["Zr", 0.339, 0.5159, 0.6846], ["Tm", 0.5632, 0.0815, 0.7476], ["O", 0.8118, 0.1491, 0.905], ["O", 0.8966, 0.6705, 0.9006], ["Tm", 0.0133, 0.5866, 0.8079], ["O", 0.999, 0.5001, 0.9633], ["O", 0.1649, 0.8187, 0.9614], ["O", 0.1198, 0.766, 0.7145], ["O", 0.2982, 0.3509, 0.837], ["O", 0.8294, 0.6758, 0.6579], ["Zr", 0.4879, 0.7289, 0.9298], ["O", 0.7469, 0.3324, 0.779], ["O", 0.0635, 0.4933, 0.901], ["O", 0.1542, 0.4925, 0.8076], ["O", 0.6677, 0.8242, 0.9621], ["Tm", 0.1794, 0.3723, 0.9176], ["O", 0.993, 0.2207, 0.7837], ["O", 0.8687, 0.4218, 0.8396], ["O", 0.1749, 0.3362, 0.6587], ["O", 0.3348, 0.1409, 0.9622], ["O", 0.5861, 0.4478, 0.7451], ["Tm", 0.5575, 0.4029, 0.6918], ["Tm", 0.8574, 0.0628, 0.7493], ["O", 0.9985, 0.5079, 0.6561], ["Zr", 0.6891, 0.1938, 0.9338], ["O", 0.3341, 0.3313, 0.7072], ["Tm", 0.256, 0.7327, 0.7472], ["Zr", 0.7482, 0.8014, 0.6956], ["O", 0.5633, 0.4523, 0.8916], ["O", 0.413, 0.9053, 0.7233], ["O", 0.9913, 0.9886, 0.9618], ["O", 0.6577, 0.341, 0.6549], ["Zr", 0.266, 0.9908, 0.8093], ["O", 0.8591, 0.6651, 0.9609], ["Zr", 0.0421, 0.8429, 0.8685], ["Tm", 0.5721, 0.8687, 0.8116], ["O", 0.1712, 0.3394, 0.9627], ["Zr", 0.9692, 0.6391, 0.6834], ["O", 0.9633, 0.9512, 0.8908], ["Tm", 0.3663, 0.2497, 0.7537], ["Tm", 0.4725, 0.3457, 0.9354], ["O", 0.8529, 0.6954, 0.7188], ["Zr", 0.7921, 0.4865, 0.7494], ["Zr", 0.9119, 0.3233, 0.874], ["O", 0.833, 0.1769, 0.6557], ["O", 0.2869, 0.5641, 0.726], ["O", 0.776, 0.3701, 0.9013], ["O", 0.7402, 0.1342, 0.8483], ["O", 0.3314, 0.6583, 0.6565], ["O", 0.0313, 0.5263, 0.758], ["O", 0.4576, 0.9811, 0.8294], ["O", 0.3716, 0.5574, 0.9078], ["O", 0.8601, 0.6723, 0.8428], ["Zr", 0.0274, 0.8667, 0.7424], ["O", 0.5167, 0.0308, 0.6584], ["O", 0.4563, 0.1326, 0.7833], ["Zr", 0.1229, 0.3957, 0.7589], ["O", 0.6782, 0.0499, 0.7836], ["O", 0.8795, 0.6535, 0.7796], ["O", 0.3138, 0.1532, 0.6593], ["O", 0.6009, 0.6681, 0.8001], ["Zr", 0.0245, 0.6324, 0.9302], ["Zr", 0.3388, 0.9778, 0.9339], ["O", 0.4392, 0.8748, 0.9071], ["O", 0.9186, 0.9196, 0.7734], ["O", 0.8054, 0.4364, 0.7045], ["O", 0.0595, 0.2501, 0.7245], ["O", 0.016, 0.2132, 0.8645], ["O", 0.181, 0.8249, 0.9017], ["O", 0.6809, 0.8315, 0.9024], ["O", 0.4059, 0.7235, 0.7799], ["O", 0.51, 0.011, 0.9619], ["O", 0.167, 0.84, 0.7762], ["Tm", 0.5139, 0.6292, 0.751], ["O", 0.505, 0.5221, 0.9622], ["Zr", 0.7369, 0.49, 0.871], ["Zr", 0.8245, 0.7785, 0.8081], ["Zr", 0.7048, 0.2089, 0.6829], ["O", 0.0395, 0.9397, 0.8275], ["O", 0.3404, 0.6862, 0.9629], ["O", 0.8164, 0.1755, 0.9641], ["O", 0.1572, 0.7574, 0.8391], ["Tm", 0.3252, 0.9789, 0.6889], ["Tm", 0.844, 0.8281, 0.9338], ["O", 0.4891, 0.1557, 0.9124], ["O", 0.2721, 0.0226, 0.8583], ["O", 0.0074, 0.0169, 0.6571]]}, "structure_after_r2scan": {"lattice_angstrom": [[9.228, 5.328, 0.0], [-9.228, 5.328, 0.0], [0.0, 0.0, 44.236]], "sites_fractional": [["Si", 0.9997, 0.5007, 0.6192], ["Si", 0.1631, 0.831, 0.6197], ["Si", 0.0003, 0.0039, 0.6204], ["Si", 0.1675, 0.3345, 0.6205], ["Si", 0.3328, 0.668, 0.6196], ["Si", 0.328, 0.1641, 0.6217], ["Si", 0.4962, 0.4975, 0.618], ["Si", 0.6672, 0.8359, 0.6204], ["Si", 0.5037, 0.0061, 0.6209], ["Si", 0.6644, 0.3359, 0.6179], ["Si", 0.8305, 0.6693, 0.6195], ["Si", 0.8343, 0.1684, 0.619], ["C", 0.1662, 0.6672, 0.6053], ["C", 0.3324, 0.9997, 0.607], ["C", 0.1665, 0.1686, 0.6059], ["C", 0.3313, 0.5009, 0.6051], ["C", 0.5005, 0.8368, 0.6067], ["C", 0.4953, 0.3301, 0.6052], ["C", 0.6643, 0.6672, 0.6057], ["C", 0.8332, 0.0011, 0.6056], ["C", 0.6676, 0.1696, 0.605], ["C", 0.8329, 0.503, 0.6054], ["C", 0.9984, 0.8353, 0.6059], ["C", 0.0016, 0.3349, 0.6059], ["Si", 0.1667, 0.6667, 0.5627], ["Si", 0.3333, 0.0, 0.5634], ["Si", 0.1669, 0.1672, 0.563], ["Si", 0.3324, 0.4997, 0.5626], ["Si", 0.5001, 0.8342, 0.5632], ["Si", 0.4983, 0.3318, 0.5626], ["Si", 0.6664, 0.667, 0.5627], ["Si", 0.8333, 0.0, 0.5629], ["Si", 0.6665, 0.1667, 0.5625], ["Si", 0.8334, 0.5008, 0.5626], ["Si", 0.9996, 0.8338, 0.5629], ["Si", 0.0007, 0.3336, 0.5628], ["C", 0.1667, 0.5, 0.5485], ["C", 0.3333, 0.8333, 0.5485], ["C", 0.1667, 1.0, 0.5485], ["C", 0.3333, 0.3333, 0.5485], ["C", 0.5, 0.6667, 0.5485], ["C", 0.5, 0.1667, 0.5485], ["C", 0.6667, 0.5, 0.5485], ["C", 0.8333, 0.8333, 0.5485], ["C", 0.6667, 1.0, 0.5485], ["C", 0.8333, 0.3333, 0.5485], ["C", 0.0, 0.6667, 0.5485], ["C", 0.0, 0.1667, 0.5485], ["Si", 0.1667, 0.5, 0.5057], ["Si", 0.3333, 0.8333, 0.5057], ["Si", 0.1667, 1.0, 0.5057], ["Si", 0.3333, 0.3333, 0.5057], ["Si", 0.5, 0.6667, 0.5057], ["Si", 0.5, 0.1667, 0.5057], ["Si", 0.6667, 0.5, 0.5057], ["Si", 0.8333, 0.8333, 0.5057], ["Si", 0.6667, 1.0, 0.5057], ["Si", 0.8333, 0.3333, 0.5057], ["Si", 0.0, 0.6667, 0.5057], ["Si", 0.0, 0.1667, 0.5057], ["C", 0.1667, 0.6667, 0.4914], ["C", 0.3333, 0.0, 0.4914], ["C", 0.1667, 0.1667, 0.4914], ["C", 0.3333, 0.5, 0.4914], ["C", 0.5, 0.8333, 0.4914], ["C", 0.5, 0.3333, 0.4914], ["C", 0.6667, 0.6667, 0.4914], ["C", 0.8333, 0.0, 0.4914], ["C", 0.6667, 0.1667, 0.4914], ["C", 0.8333, 0.5, 0.4914], ["C", 0.0, 0.8333, 0.4914], ["C", 0.0, 0.3333, 0.4914], ["Si", 0.1667, 0.6667, 0.4487], ["Si", 0.3333, 0.0, 0.4487], ["Si", 0.1667, 0.1667, 0.4487], ["Si", 0.3333, 0.5, 0.4487], ["Si", 0.5, 0.8333, 0.4487], ["Si", 0.5, 0.3333, 0.4487], ["Si", 0.6667, 0.6667, 0.4487], ["Si", 0.8333, 0.0, 0.4487], ["Si", 0.6667, 0.1667, 0.4487], ["Si", 0.8333, 0.5, 0.4487], ["Si", 0.0, 0.8333, 0.4487], ["Si", 0.0, 0.3333, 0.4487], ["C", 1.0, 0.5, 0.4346], ["C", 0.1667, 0.8333, 0.4346], ["C", 0.0, 0.0, 0.4346], ["C", 0.1667, 0.3333, 0.4346], ["C", 0.3333, 0.6667, 0.4346], ["C", 0.3333, 0.1667, 0.4346], ["C", 0.5, 0.5, 0.4346], ["C", 0.6667, 0.8333, 0.4346], ["C", 0.5, 1.0, 0.4346], ["C", 0.6667, 0.3333, 0.4346], ["C", 0.8333, 0.6667, 0.4346], ["C", 0.8333, 0.1667, 0.4346], ["Si", 1.0, 0.5, 0.3918], ["Si", 0.1667, 0.8333, 0.3918], ["Si", 0.0, 0.0, 0.3918], ["Si", 0.1667, 0.3333, 0.3918], ["Si", 0.3333, 0.6667, 0.3918], ["Si", 0.3333, 0.1667, 0.3918], ["Si", 0.5, 0.5, 0.3918], ["Si", 0.6667, 0.8333, 0.3918], ["Si", 0.5, 1.0, 0.3918], ["Si", 0.6667, 0.3333, 0.3918], ["Si", 0.8333, 0.6667, 0.3918], ["Si", 0.8333, 0.1667, 0.3918], ["C", 0.1667, 0.6667, 0.3776], ["C", 0.3333, 0.0, 0.3776], ["C", 0.1667, 0.1667, 0.3776], ["C", 0.3333, 0.5, 0.3776], ["C", 0.5, 0.8333, 0.3776], ["C", 0.5, 0.3333, 0.3776], ["C", 0.6667, 0.6667, 0.3776], ["C", 0.8333, 0.0, 0.3776], ["C", 0.6667, 0.1667, 0.3776], ["C", 0.8333, 0.5, 0.3776], ["C", 0.0, 0.8333, 0.3776], ["C", 0.0, 0.3333, 0.3776], ["H", 0.1667, 0.6667, 0.3534], ["H", 0.3333, 0.0, 0.3534], ["H", 0.1667, 0.1667, 0.3534], ["H", 0.3333, 0.5, 0.3534], ["H", 0.5, 0.8333, 0.3534], ["H", 0.5, 0.3333, 0.3534], ["H", 0.6667, 0.6667, 0.3534], ["H", 0.8333, 0.0, 0.3534], ["H", 0.6667, 0.1667, 0.3534], ["H", 0.8333, 0.5, 0.3534], ["H", 0.0, 0.8333, 0.3534], ["H", 0.0, 0.3333, 0.3534], ["Si", 1.0, 0.4953, 0.0007], ["Si", 0.1643, 0.8273, 0.0002], ["Si", 0.9996, 0.9987, 0.9985], ["Si", 0.1694, 0.3327, 0.9993], ["Si", 0.3336, 0.6673, 0.9998], ["Si", 0.3304, 0.1589, 0.9998], ["Si", 0.5015, 0.5058, 0.9993], ["Si", 0.669, 0.8317, 0.9994], ["Si", 0.5031, 0.9994, 0.0006], ["Si", 0.665, 0.3325, 1.0], ["Si", 0.8389, 0.6639, 0.9988], ["Si", 0.8327, 0.167, 0.0006], ["C", 0.1659, 0.6637, 0.0143], ["C", 0.333, 0.9945, 0.0139], ["C", 0.1669, 0.164, 0.0134], ["C", 0.3343, 0.5015, 0.014], ["C", 0.5026, 0.833, 0.0138], ["C", 0.4973, 0.3326, 0.0128], ["C", 0.672, 0.6668, 0.0135], ["C", 0.8335, 0.9997, 0.0135], ["C", 0.6655, 0.1669, 0.0147], ["C", 0.833, 0.4969, 0.0139], ["C", 0.0012, 0.8322, 0.0137], ["C", 0.0016, 0.331, 0.0142], ["Si", 0.1665, 0.666, 0.0569], ["Si", 0.3329, 0.9987, 0.0569], ["Si", 0.1665, 0.166, 0.0564], ["Si", 0.3334, 0.5003, 0.0566], ["Si", 0.5007, 0.8333, 0.0567], ["Si", 0.4991, 0.3333, 0.0563], ["Si", 0.668, 0.6668, 0.0564], ["Si", 0.8334, 0.9998, 0.0564], ["Si", 0.6662, 0.1666, 0.0571], ["Si", 0.833, 0.4995, 0.0567], ["Si", 0.0, 0.8331, 0.0565], ["Si", 0.0004, 0.3329, 0.0568], ["C", 0.1667, 0.5, 0.071], ["C", 0.3333, 0.8333, 0.071], ["C", 0.1667, 1.0, 0.071], ["C", 0.3333, 0.3333, 0.071], ["C", 0.5, 0.6667, 0.071], ["C", 0.5, 0.1667, 0.071], ["C", 0.6667, 0.5, 0.071], ["C", 0.8333, 0.8333, 0.071], ["C", 0.6667, 1.0, 0.071], ["C", 0.8333, 0.3333, 0.071], ["C", 0.0, 0.6667, 0.071], ["C", 0.0, 0.1667, 0.071], ["Si", 0.1667, 0.5, 0.1138], ["Si", 0.3333, 0.8333, 0.1138], ["Si", 0.1667, 1.0, 0.1138], ["Si", 0.3333, 0.3333, 0.1138], ["Si", 0.5, 0.6667, 0.1138], ["Si", 0.5, 0.1667, 0.1138], ["Si", 0.6667, 0.5, 0.1138], ["Si", 0.8333, 0.8333, 0.1138], ["Si", 0.6667, 1.0, 0.1138], ["Si", 0.8333, 0.3333, 0.1138], ["Si", 0.0, 0.6667, 0.1138], ["Si", 0.0, 0.1667, 0.1138], ["C", 0.1667, 0.6667, 0.1281], ["C", 0.3333, 0.0, 0.1281], ["C", 0.1667, 0.1667, 0.1281], ["C", 0.3333, 0.5, 0.1281], ["C", 0.5, 0.8333, 0.1281], ["C", 0.5, 0.3333, 0.1281], ["C", 0.6667, 0.6667, 0.1281], ["C", 0.8333, 0.0, 0.1281], ["C", 0.6667, 0.1667, 0.1281], ["C", 0.8333, 0.5, 0.1281], ["C", 0.0, 0.8333, 0.1281], ["C", 0.0, 0.3333, 0.1281], ["Si", 0.1667, 0.6667, 0.1708], ["Si", 0.3333, 0.0, 0.1708], ["Si", 0.1667, 0.1667, 0.1708], ["Si", 0.3333, 0.5, 0.1708], ["Si", 0.5, 0.8333, 0.1708], ["Si", 0.5, 0.3333, 0.1708], ["Si", 0.6667, 0.6667, 0.1708], ["Si", 0.8333, 0.0, 0.1708], ["Si", 0.6667, 0.1667, 0.1708], ["Si", 0.8333, 0.5, 0.1708], ["Si", 0.0, 0.8333, 0.1708], ["Si", 0.0, 0.3333, 0.1708], ["C", 1.0, 0.5, 0.1849], ["C", 0.1667, 0.8333, 0.1849], ["C", 0.0, 0.0, 0.1849], ["C", 0.1667, 0.3333, 0.1849], ["C", 0.3333, 0.6667, 0.1849], ["C", 0.3333, 0.1667, 0.1849], ["C", 0.5, 0.5, 0.1849], ["C", 0.6667, 0.8333, 0.1849], ["C", 0.5, 1.0, 0.1849], ["C", 0.6667, 0.3333, 0.1849], ["C", 0.8333, 0.6667, 0.1849], ["C", 0.8333, 0.1667, 0.1849], ["Si", 1.0, 0.5, 0.2277], ["Si", 0.1667, 0.8333, 0.2277], ["Si", 0.0, 0.0, 0.2277], ["Si", 0.1667, 0.3333, 0.2277], ["Si", 0.3333, 0.6667, 0.2277], ["Si", 0.3333, 0.1667, 0.2277], ["Si", 0.5, 0.5, 0.2277], ["Si", 0.6667, 0.8333, 0.2277], ["Si", 0.5, 1.0, 0.2277], ["Si", 0.6667, 0.3333, 0.2277], ["Si", 0.8333, 0.6667, 0.2277], ["Si", 0.8333, 0.1667, 0.2277], ["C", 0.1667, 0.6667, 0.2419], ["C", 0.3333, 0.0, 0.2419], ["C", 0.1667, 0.1667, 0.2419], ["C", 0.3333, 0.5, 0.2419], ["C", 0.5, 0.8333, 0.2419], ["C", 0.5, 0.3333, 0.2419], ["C", 0.6667, 0.6667, 0.2419], ["C", 0.8333, 0.0, 0.2419], ["C", 0.6667, 0.1667, 0.2419], ["C", 0.8333, 0.5, 0.2419], ["C", 0.0, 0.8333, 0.2419], ["C", 0.0, 0.3333, 0.2419], ["H", 0.1667, 0.6667, 0.2661], ["H", 0.3333, 0.0, 0.2661], ["H", 0.1667, 0.1667, 0.2661], ["H", 0.3333, 0.5, 0.2661], ["H", 0.5, 0.8333, 0.2661], ["H", 0.5, 0.3333, 0.2661], ["H", 0.6667, 0.6667, 0.2661], ["H", 0.8333, 0.0, 0.2661], ["H", 0.6667, 0.1667, 0.2661], ["H", 0.8333, 0.5, 0.2661], ["H", 0.0, 0.8333, 0.2661], ["H", 0.0, 0.3333, 0.2661], ["O", 0.5609, 0.6142, 0.7026], ["Tm", 0.0771, 0.1577, 0.8204], ["O", 0.5849, 0.3147, 0.8424], ["O", 0.6552, 0.3272, 0.9622], ["O", 0.7903, 0.9193, 0.8324], ["O", 0.6768, 0.8405, 0.6573], ["Zr", 0.6637, 0.2126, 0.8164], ["O", 0.2165, 0.0564, 0.723], ["O", 0.4178, 0.7162, 0.845], ["O", 0.2786, 0.2435, 0.9082], ["Tm", 0.3846, 0.2526, 0.8684], ["O", 0.1509, 0.8182, 0.657], ["O", 0.4836, 0.4835, 0.6547], ["Zr", 0.8096, 0.9936, 0.876], ["O", 0.6842, 0.8514, 0.7335], ["O", 0.2354, 0.1434, 0.7922], ["O", 0.3381, 0.4314, 0.7735], ["O", 0.7568, 0.1542, 0.7215], ["O", 0.5222, 0.1926, 0.7104], ["Zr", 0.3583, 0.536, 0.8168], ["Zr", 0.136, 0.1572, 0.691], ["O", 0.9524, 0.9759, 0.7137], ["Zr", 0.3443, 0.8418, 0.8644], ["Zr", 0.3461, 0.5186, 0.6842], ["Tm", 0.5625, 0.0721, 0.7468], ["O", 0.81, 0.1409, 0.9057], ["O", 0.8954, 0.663, 0.9004], ["Tm", 0.0059, 0.5712, 0.8079], ["O", 0.9993, 0.4975, 0.9636], ["O", 0.1645, 0.8162, 0.9618], ["O", 0.1239, 0.7689, 0.7143], ["O", 0.2954, 0.3495, 0.8378], ["O", 0.8302, 0.6745, 0.6578], ["Zr", 0.4851, 0.7209, 0.9298], ["O", 0.7778, 0.3669, 0.7841], ["O", 0.0589, 0.4859, 0.902], ["O", 0.1648, 0.4996, 0.8068], ["O", 0.6674, 0.8222, 0.9619], ["Tm", 0.1707, 0.3575, 0.9177], ["O", 0.0023, 0.2266, 0.7836], ["O", 0.8683, 0.4173, 0.8417], ["O", 0.1783, 0.3369, 0.6587], ["O", 0.3337, 0.1376, 0.9626], ["O", 0.595, 0.45, 0.7456], ["Tm", 0.5655, 0.4069, 0.6918], ["Tm", 0.8665, 0.0696, 0.7489], ["O", 0.9975, 0.5067, 0.6562], ["Zr", 0.6859, 0.1884, 0.9344], ["O", 0.3419, 0.3347, 0.7071], ["Tm", 0.26, 0.7325, 0.7469], ["Zr", 0.7557, 0.8063, 0.695], ["O", 0.5612, 0.4449, 0.8921], ["O", 0.4157, 0.9007, 0.7214], ["O", 0.9895, 0.9867, 0.9621], ["O", 0.6597, 0.34, 0.655], ["Zr", 0.2749, 0.9938, 0.809], ["O", 0.8599, 0.6641, 0.9612], ["Zr", 0.0424, 0.8343, 0.8682], ["Tm", 0.581, 0.8741, 0.8115], ["O", 0.1769, 0.3355, 0.9631], ["Zr", 0.9734, 0.6419, 0.6829], ["O", 0.9622, 0.9434, 0.8904], ["Tm", 0.3749, 0.2526, 0.7537], ["Tm", 0.4692, 0.3421, 0.9361], ["O", 0.8577, 0.6986, 0.7186], ["Zr", 0.8013, 0.4939, 0.7492], ["Zr", 0.9091, 0.3167, 0.8753], ["O", 0.8338, 0.1757, 0.6559], ["O", 0.2973, 0.5665, 0.7261], ["O", 0.7701, 0.3609, 0.9018], ["O", 0.7358, 0.1273, 0.8486], ["O", 0.3319, 0.6583, 0.6567], ["O", 0.041, 0.5275, 0.757], ["O", 0.4581, 0.9788, 0.8281], ["O", 0.3659, 0.5452, 0.9091], ["O", 0.8585, 0.666, 0.842], ["Zr", 0.0333, 0.8696, 0.7425], ["O", 0.5179, 0.0309, 0.6583], ["O", 0.4719, 0.1436, 0.7826], ["Zr", 0.1341, 0.3992, 0.7587], ["O", 0.6886, 0.0607, 0.7837], ["O", 0.8996, 0.669, 0.7777], ["O", 0.3119, 0.151, 0.6593], ["O", 0.6104, 0.6736, 0.8001], ["Zr", 0.0246, 0.6296, 0.931], ["Zr", 0.3363, 0.9738, 0.9342], ["O", 0.4348, 0.8666, 0.9071], ["O", 0.9302, 0.9304, 0.7739], ["O", 0.8087, 0.4388, 0.7046], ["O", 0.0686, 0.253, 0.7245], ["O", 0.016, 0.2091, 0.8655], ["O", 0.1788, 0.8207, 0.9022], ["O", 0.6787, 0.8237, 0.9019], ["O", 0.4194, 0.7357, 0.7787], ["O", 0.5086, 0.008, 0.9621], ["O", 0.1834, 0.8524, 0.775], ["Tm", 0.5219, 0.6355, 0.7507], ["O", 0.5064, 0.5217, 0.9625], ["Zr", 0.7362, 0.4854, 0.8715], ["Zr", 0.8326, 0.7802, 0.8075], ["Zr", 0.7082, 0.2102, 0.6828], ["O", 0.0479, 0.9342, 0.8271], ["O", 0.3404, 0.6842, 0.963], ["O", 0.8173, 0.1758, 0.9641], ["O", 0.1545, 0.7447, 0.8401], ["Tm", 0.3271, 0.9783, 0.6883], ["Tm", 0.8442, 0.8257, 0.934], ["O", 0.4858, 0.1509, 0.9128], ["O", 0.2747, 0.0155, 0.8585], ["O", 0.0067, 0.0159, 0.6573]]}, "definitions": "The barrier for holes is the channel's valence edge less the insulator's, and that for electrons is the insulator's conduction edge less the channel's. By our own rule, the glass's valence edge passes over one filled level for every 20 anions, which in oxides usually puts it 0.2 to 0.7 eV under the highest, and with nitrogen can put it further. Its conduction edge passes over up to as many empty levels that are spread over fewer than ten atoms.", "run_times": ["r²SCAN and HSE06 on the channel's crystal in our DFT code (8 atoms): 8 s on 16 vCPUs (Intel Xeon).", "melt, quench and vibrations of the glass with PET-MAD, 6 runs (98 atoms): 2,028 to 2,115 s each on 4 vCPUs (AMD EPYC).", "r²SCAN relaxation of the glass in our DFT code, 6 runs (98 atoms): 185 to 569 s each on 16 vCPUs (AMD EPYC, Intel Xeon).", "levels of the glass in our DFT code, once with HSE06 and twice with dielectric-dependent PBE0, 6 runs (98 atoms): 231 to 616 s each on 16 vCPUs (AMD EPYC, Intel Xeon).", "melt and quench of the insulator on the channel with PET-MAD, 10 runs (278 atoms): 1,113 to 1,383 s each on 16 vCPUs (AMD EPYC, Intel Xeon).", "r²SCAN relaxation of the stack in our DFT code, 10 runs (374 atoms): 397 to 728 s each on 16 vCPUs (Intel Xeon)."]}